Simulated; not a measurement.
{"series": "Exchange of hydroxide, oxide or water for C₄H₆O₅, to give W(VI) with 1 × L-malate, at a net charge of q", "what_changes": "the net charge q, by protons", "about": "These values are gathered from the members' own records, and the series may have further members that aren't given here. A pair of members is compared in the methods that have both. The methods disagree on it if two put it in opposite orders, each by more than any stated margin, and it's otherwise too close to tell if one is within that margin. Signs are counted likewise. A percentage is null where the mean size is within the margin. Agreement between methods doesn't show that they're right.", "quantities": [{"quantity": "log₁₀ K of exchange, with 12 outer waters", "methods_and_checks": ["Single points in def2-TZVPD and SMD water, with any CCSD(T) in a local approximation (DLPNO) and near its basis limit, on B3LYP-D4's structures and vibrations of the lowest forms that a learned potential proposed, at 25 °C. Any CCSD(T) has ωB97M-V's outer waters. All methods share their arrangements, which scatter by about 6 kJ/mol a solute, so small differences between members may be chance. We found too few measured constants of this sort to check it. As a rough guide, this is the check of our binding constants. Against 553 binding constants that were measured, or follow from measured constants, ωB97M-V's values with 12 outer waters were 2.5 powers of ten off on average (50% of their mean size), with a mean error of +1.8.", "The local approximation can err more for a metal's oxo ions than for other species. On seven such reactions it was within 0.04 eV of canonical CCSD(T) for four, and off by 1.0, 2.2 and 2.3 powers of ten for the rest, the last being for HMnO₄'s pKa with no outer waters, which it puts at −2.0 against the canonical −4.3 (about 50% off)."], "members": [{"member": "q = 0", "note": "[WO₂(OH)₂(H₂O)₂] + C₄H₆O₅ ⇌ [WO(C₄H₄O₅)(OH)₂] + 3 H₂O.", "ωB97M-V": 4.9, "PBE0-D3(BJ)": 6.5, "r²SCAN-D4": 5.4}, {"member": "q = −1", "note": "[WO₃(OH)]⁻ + C₄H₆O₅ ⇌ [WO₂(C₄H₄O₅)(OH)]⁻ + H₂O.", "ωB97M-V": 10.0, "PBE0-D3(BJ)": 8.1, "r²SCAN-D4": 9.6, "CCSD(T)": 9.0}, {"member": "q = −2", "note": "[WO₄]²⁻ + C₄H₆O₅ ⇌ [WO₂(C₄H₃O₅)(OH)]²⁻ + H₂O.", "ωB97M-V": 7.5, "PBE0-D3(BJ)": 5.4, "r²SCAN-D4": 5.5, "CCSD(T)": 6.6}]}, {"quantity": "log₁₀ K of exchange, with no outer waters", "methods_and_checks": ["Single points in def2-TZVPD and SMD water, with any CCSD(T) in a local approximation (DLPNO) and near its basis limit, on B3LYP-D4's structures and vibrations of the lowest forms that a learned potential proposed, at 25 °C. Each species' form was chosen by ωB97M-V, allowing for outer waters, and so needn't be its lowest without them, or in another method. We found too few measured constants of this sort to check it. As a rough guide, this is the check of our binding constants. Against 553 binding constants that were measured, or follow from measured constants, ωB97M-V's values with no outer waters were 9.3 powers of ten off on average (185% of their mean size), with a mean error of +9.3.", "The local approximation can err more for a metal's oxo ions than for other species. On seven such reactions it was within 0.04 eV of canonical CCSD(T) for four, and off by 1.0, 2.2 and 2.3 powers of ten for the rest, the last being for HMnO₄'s pKa with no outer waters, which it puts at −2.0 against the canonical −4.3 (about 50% off)."], "members": [{"member": "q = 0", "note": "[WO₂(OH)₂(H₂O)₂] + C₄H₆O₅ ⇌ [WO(C₄H₄O₅)(OH)₂] + 3 H₂O.", "ωB97M-V": 5.9, "PBE0-D3(BJ)": 7.0, "r²SCAN-D4": 6.5, "LC-ωPBE-D3(BJ)": 7.6}, {"member": "q = −1", "note": "[WO₃(OH)]⁻ + C₄H₆O₅ ⇌ [WO₂(C₄H₄O₅)(OH)]⁻ + H₂O.", "ωB97M-V": 7.7, "PBE0-D3(BJ)": 6.8, "r²SCAN-D4": 8.1, "LC-ωPBE-D3(BJ)": 8.5, "CCSD(T)": 6.7}, {"member": "q = −2", "note": "[WO₄]²⁻ + C₄H₆O₅ ⇌ [WO₂(C₄H₃O₅)(OH)]²⁻ + H₂O.", "ωB97M-V": 14.8, "PBE0-D3(BJ)": 13.7, "r²SCAN-D4": 15.1, "LC-ωPBE-D3(BJ)": 15.8, "CCSD(T)": 13.9}]}, {"quantity": "the product's shortest bond from the centre to that ligand, in Å", "methods_and_checks": ["B3LYP-D4 in C-PCM water, with no outer waters. Each species' form was chosen by ωB97M-V, allowing for outer waters, and so needn't be its lowest without them, or in another method."], "members": [{"member": "q = 0", "note": "In [WO(C₄H₄O₅)(OH)₂].", "B3LYP-D4": 1.924}, {"member": "q = −1", "note": "In [WO₂(C₄H₄O₅)(OH)]⁻.", "B3LYP-D4": 1.953}, {"member": "q = −2", "note": "In [WO₂(C₄H₃O₅)(OH)]²⁻.", "B3LYP-D4": 1.957}]}]}